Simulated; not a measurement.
{"formula": "CsKSn2Sb2", "space_group": "P3m1", "property": "relaxed structure and formation energy", "method": {"name": "r²SCAN+rVV10", "program": "dft"}, "notes": ["A learned potential took the relaxation's first steps, and DFT finished it. No distortion of lower symmetry was looked for, except any that an order of spins or orbitals brings, so the crystal may be unstable against one.", "The values with spin–orbit coupling rest on a further run, with no atom moved. All the others leave it out.", "The hull is built from a list of measured and predicted phases of these elements, in the same method. Most of those were relaxed by a learned potential and then loosely by DFT, which in a few left the potential's cell as it was.", "A label such as Sn1 counts that element's sites, in the structure's order.", "Our list of phases has no other structure of this formula, so none was compared.", "Without spin–orbit coupling, a narrow gap in r²SCAN+rVV10 of a compound of Sb, Te, Hg or Tl can be too wide as well as too narrow.", "With spin–orbit coupling a gap in r²SCAN+rVV10 is usually too narrow, so it needn't be nearer the real one than the gap without."], "caution": "Some of these results are doubtful; see the notes after them.", "values": {"formation_energy_eV_per_atom": -0.441, "energy_above_hull_meV_per_atom": 0, "cohesive_energy_eV_per_atom": 2.81, "band_gap_eV": 0.5, "gap_is_direct": false, "least_direct_gap_eV": 0.53, "density_g_per_cm3": 4.72, "volume_Å3_per_atom": 38.29, "magnetic_order": "none", "formation_energy_with_spin_orbit_eV_per_atom": -0.44, "band_gap_with_spin_orbit_eV": 0.38, "least_direct_gap_with_spin_orbit_eV": 0.43, "dimensions_of_bonding": 3, "is_polar": true, "nearest_neighbours_Å": {"Sn–Sb": 2.91, "K–Sb": 3.53, "Cs–Sb": 3.77}, "neighbours": {"Cs": "3 Sb at 3.77 Å, 3 Sn at 3.90 Å and 6 Cs at 4.42 Å [1 more Sb at 4.36 Å]", "K": "3 Sb at 3.53 Å, 3 Sn at 3.64 Å and 6 K at 4.42 Å [1 more Sb at 3.99 Å]", "Sn1": "3 Sb at 2.91 Å and 3 Cs at 3.90 Å", "Sn2": "3 Sb at 2.91 Å and 3 K at 3.64 Å", "Sb1": "3 Sn at 2.91 Å and 3 K at 3.53 Å", "Sb2": "3 Sn at 2.91 Å and 3 Cs at 3.77 Å"}, "lowest_mixture_of_other_formulas": [{"formula": "CsSnSb", "space_group": "P6_3mc", "share_of_atoms": 0.5, "formation_energy_eV_per_atom": -0.452, "structure_is_by_analogy": true}, {"formula": "KSnSb", "space_group": "P6_3mc", "share_of_atoms": 0.5, "formation_energy_eV_per_atom": -0.43, "structure_is_from": "the Materials Project"}], "energy_above_that_mixture_meV_per_atom": 0}, "structure": {"cell": {"a": 4.423, "c": 13.56}, "sites": [["Cs", "1a", 0, 0, 0], ["K", "1b", "1/3", "2/3", 0.5006], ["Sn", "1c", "2/3", "1/3", 0.2178], ["Sn", "1c", "2/3", "1/3", 0.6915], ["Sb", "1a", 0, 0, 0.3214], ["Sb", "1b", "1/3", "2/3", 0.795]], "relaxed_in": "r²SCAN+rVV10", "before_relaxation": {"source": "a calculated one from the Open Quantum Materials Database", "space_group": "P3m1", "cell": {"a": 4.498, "c": 13.762}, "sites": [["Cs", "1a", 0, 0, 0], ["K", "1b", "1/3", "2/3", 0.4995], ["Sn", "1c", "2/3", "1/3", 0.2169], ["Sn", "1c", "2/3", "1/3", 0.6943], ["Sb", "1a", 0, 0, 0.3197], ["Sb", "1b", "1/3", "2/3", 0.7971]]}}, "notes_on_the_results": {"notes": ["With a gap as narrow as this crystal's, r²SCAN+rVV10 can put the wrong valley lowest, as it does in Ge.", "The formation energy is relative to bcc Cs, bcc K, grey Sn and rhombohedral Sb.", "The relaxed crystal is itself among the listed phases, one from OQMD.", "No moments survive from a start with parallel spins.", "The band gap is indirect, from a point near k = (0.03, 0.02, 0) to Γ. At their nearest, the two edges' k-points lie 0.08 Å⁻¹ apart. The least direct gap lies at Γ. Here k is in the reciprocal axes of the conventional cell."], "on_the_method": {"known_error": "On compounds with a large volume per atom in our tests, it missed measured formation enthalpies by 0.06 eV per atom and volumes by 1.7% on average. Its competing phases and elements may have used any of our builds. Put on one zero, their energies agreed within 0.13 meV per atom in nine of ten, but about one magnetic run in fifty ended in another state."}}, "run_times": {"relaxation_and_ground_state": ["The learned potential PET-MAD, first guess at the structure, which DFT may not use (6 atoms): 14 s on 4 vCPUs (AMD EPYC).", "r²SCAN+rVV10 single point, 2 runs (6 atoms): 8 s (72 k-points) and 13 s (50 k-points, spin-polarised) on 4 vCPUs (Intel Xeon).", "r²SCAN+rVV10 relaxation (6 atoms, 144 k-points, 6 steps): 16 s on 4 vCPUs (AMD EPYC).", "r²SCAN+rVV10 relaxation (6 atoms, 225 k-points, 2 steps): 10 s on 16 vCPUs (Intel Xeon).", "r²SCAN+rVV10 single point with band energies, 4 runs (6 atoms, 144 k-points): from 9 s (bands at 21 k-points) to 20 s (bands at 69 k-points) on 4 vCPUs, summing to 55 s.", "r²SCAN+rVV10+SOC single point with band energies, 2 runs (6 atoms, 72 k-points): 11 s (bands at 10 k-points) and 11 s (with a search for the band edges over many further k-points) on 16 vCPUs (Intel Xeon).", "Together these used 16 vCPU-minutes."]}}